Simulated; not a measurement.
{"formula": "C11H18CdO10", "space_group": "P-1", "property": "surface energy and band edges", "of": {"face": "(1 0 1)", "termination": "H (out of H3O), with H2O (out of H3O) at 0.87 Å and O at 0.98 Å beneath it as cut"}, "method": {"name": "r²SCAN+rVV10 on a slab, with HSE06 for the band edges that are marked so", "program": "dft", "known_error": "In our tests on ten faces, ionisation energies were on average 0.4 eV off in HSE06 and 0.8 in r²SCAN, and up to 1.1 and 1.7 too low (MgO), and seven faces' affinities 0.3 and 0.4 eV off on average, and up to 0.9 and 1.2; the surface energy is untested."}, "notes": ["Layers, chains or molecules can stay where the learned potential left them, with forces under the limit, so the outer atoms' moves are unsure.", "The cut isn't flat, but goes round some atoms.", "The slab is bare and stoichiometric. A learned potential (PET-OMat) chose its cut and starting positions, from which r²SCAN+rVV10 relaxed it, with its middle held. A reconstruction may have been missed.", "The remaining notes are on the crystal's structure and ground state.", "The gap in r²SCAN+rVV10 is typically 20 to 30% too narrow, by our tests."], "caution": "Some of these results are doubtful; see the notes after them.", "structure": {"cell": {"a": 7.279, "b": 8.58, "c": 11.464, "alpha": 86.57, "beta": 86.63, "gamma": 88.56}, "sites": [["Cd", "2i", 0.2523, 0.2492, 0.4831], ["H", "2i", 0.0797, 0.715, 0.6478], ["H", "2i", 0.0483, 0.8935, 0.6134], ["H", "2i", 0.0301, 0.8144, 0.131], ["H", "2i", 0.0906, 0.3306, 0.1688], ["H", "2i", 0.1313, 0.5897, 0.9769], ["H", "2i", 0.2194, 0.5558, 0.5464], ["H", "2i", 0.2064, 0.4642, 0.7208], ["H", "2i", 0.1356, 0.5796, 0.4225], ["H", "2i", 0.2242, 0.8432, 0.2147], ["H", "2i", 0.2405, 0.9075, 0.0018], ["H", "2i", 0.2709, 0.5702, 0.0976], ["H", "2i", 0.2765, 0.8641, 0.7986], ["H", "2i", 0.3577, 0.5996, 0.7077], ["H", "2i", 0.3727, 0.5829, 0.953], ["H", "2i", 0.42, 0.3471, 0.8435], ["H", "2i", 0.4171, 0.661, 0.4179], ["H", "2i", 0.4733, 0.8309, 0.8832], ["H", "2i", 0.4693, 0.8329, 0.3709], ["C", "2i", 0.0343, 0.1757, 0.687], ["C", "2i", 0.0793, 0.8762, 0.2038], ["C", "2i", 0.1544, 0.1123, 0.0934], ["C", "2i", 0.1584, 0.2743, 0.0953], ["C", "2i", 0.2435, 0.0332, 0.0025], ["C", "2i", 0.2532, 0.3612, 1.0056], ["C", "2i", 0.2581, 0.5354, 0.0084], ["C", "2i", 0.3369, 0.122, 0.913], ["C", "2i", 0.3424, 0.2843, 0.9142], ["C", "2i", 0.4192, 0.8978, 0.8078], ["C", "2i", 0.4649, 0.1431, 0.2999], ["O", "2i", 0.0219, 0.7875, 0.5913], ["O", "2i", 0.0343, 0.3203, 0.6593], ["O", "2i", 0.0582, 0.0397, 0.1853], ["O", "2i", 0.1253, 0.0769, 0.6293], ["O", "2i", 0.2279, 0.5739, 0.7014], ["O", "2i", 0.2362, 0.5275, 0.4644], ["O", "2i", 0.3891, 0.0397, 0.3665], ["O", "2i", 0.4293, 0.06, 0.82], ["O", "2i", 0.4482, 0.2878, 0.3175], ["O", "2i", 0.4802, 0.2722, 0.6098]], "relaxed_in": "r²SCAN+rVV10", "starting_structure": "a measured one from the Crystallography Open Database", "slab": {"atoms": 240, "thickness_A": 18.9, "surface_cell": {"a": 8.58, "b": 13.21, "gamma": 87.8}}}, "values": {"surface_energy_J_per_m2": 0.25, "ionisation_energy_eV": 5.53, "electron_affinity_eV": 1.46, "ionisation_energy_hse06_eV": 6.0, "electron_affinity_hse06_eV": 1.07, "gap_at_face_eV": 4.07, "tensile_surface_stress_averaged_over_directions_N_per_m": 0.0, "outer_atoms_move_out_from_slab_middle_A": {"H": -0.59}}, "ground_state": {"method": "r²SCAN+rVV10", "program": "dft", "energy_above_hull_meV_per_atom": 139, "magnetic_order": "none"}, "notes_on_the_results": {"notes": ["Relaxing moves H atoms by up to 2.3 Å, so the values are of a face that has rearranged, and may no longer end as it was cut.", "The cut breaks 1.8 Cd–O (2.29 Å) bonds per nm², besides 1.8 H···O (1.73 Å) hydrogen bonds, for the two new faces together.", "Another cut of this face gives 0.23 J/m².", "The remaining notes are on the crystal's structure and ground state.", "Its volume ends 6% smaller than in the measured structure from which it began. The calculation leaves out thermal and zero-point expansion."]}, "run_times": {"this_property": ["The learned potential PET-OMat, first guess at the structure, which DFT may not use (80 atoms): 59 s on 4 vCPUs (AMD EPYC).", "The learned potential PET-OMat, screening and relaxations of candidate slabs, 6 runs: from 11 s (at most 128 atoms) to 30 min (at most 200 atoms, 7 faces) on 16 vCPUs, summing to 53 min.", "r²SCAN+rVV10 relaxation in a fixed cell, 10 runs (cell with vacuum): from 98 s (160 atoms, 4 k-points, 18 steps) to 6.2 min (240 atoms, 4 k-points, 17 steps) on 16 vCPUs, summing to 32 min.", "r²SCAN+rVV10 single point, 18 runs: from 11 s (80 atoms, 24 k-points) to 1.7 min (160 atoms, 6 k-points, cell with vacuum) on 16 vCPUs, summing to 14 min.", "r²SCAN+rVV10 single point with band energies, 6 runs: from 19 s (80 atoms, 12 k-points, bands at 1 k-point) to 4.9 min (240 atoms, 6 k-points, bands at 17 k-points, cell with vacuum) on 16 vCPUs, summing to 18 min.", "HSE06 single point with band energies (80 atoms, 12 k-points, bands at 1 k-point): 26 s on 32 vCPUs (AMD EPYC).", "HSE06 single point, 5 runs (160 atoms, cell with vacuum): from 2.2 min (2 k-points) to 5.5 min (4 k-points) on 16 vCPUs (Intel Xeon), summing to 17 min.", "Together these used 36 vCPU-hours.", "These runs were for 5 cuts of its faces together."]}}